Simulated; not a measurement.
{"formula": "Rb6InAs3", "space_group": "P2_1/m", "property": "Bader charges", "method": {"name": "r²SCAN+rVV10, with Bader's analysis of the density", "program": "our DFT code", "known_error": "In our tests on over 100 crystals, our DFT code's and VASP's mean charges of an element differed by 0.01 e in the median, and by about 0.3 e at most, in perchlorates, where our DFT code's match a calculation with all the electrons."}, "notes": ["Sites are numbered by element in the order of the structure's list, and are given only where an element's atoms differ by 0.05 e or more.", "A Bader charge is not an oxidation state: in a salt it's usually smaller, and in an alloy it also counts how the atoms share the space.", "Our own script averages the atoms' charges, and gives any maximum of the density on a bond between two like atoms of a non-metal or metalloid to those atoms."], "caution": "The crystal's structure or ground state is in some doubt; see the notes after the results.", "structure": {"cell": {"a": 10.17, "b": 6.011, "c": 11.815, "beta": 100.96}, "sites": [["Rb", "2e", 0.0325, 0.25, 0.0721], ["Rb", "2e", 0.0573, 0.25, 0.4631], ["Rb", "2e", 0.3679, 0.25, 0.9832], ["Rb", "2e", 0.3851, 0.25, 0.3288], ["Rb", "2e", 0.41, 0.25, 0.6348], ["Rb", "2e", 0.7507, 0.25, 0.2184], ["In", "2e", 0.8259, 0.25, 0.7217], ["As", "2e", 0.0832, 0.25, 0.7759], ["As", "2e", 0.6749, 0.25, 0.8802], ["As", "2e", 0.7096, 0.25, 0.5059]], "relaxed_in": "r²SCAN+rVV10", "starting_structure": "a calculated one from the Open Quantum Materials Database"}, "values": {"mean_charges_e": {"Rb": 0.71, "In": 0.4, "As": -1.56}, "charges_of_unlike_sites_e": {"As1": -1.53, "As2": -1.59, "As3": -1.56}, "mean_basin_volumes_Å3": {"Rb": 30.0, "In": 28.9, "As": 48.5}}, "ground_state": {"method": "r²SCAN+rVV10", "program": "our DFT code", "energy_above_hull_meV_per_atom": 0, "magnetic_order": "none"}, "notes_on_the_results": {"notes": ["The remaining notes are on the crystal's structure and ground state.", "At its size, the gap in r²SCAN+rVV10 is typically 20 to 40% too narrow, by our tests, and can be under half the real one."]}, "run_times": {"this_property": ["Our DFT code, r²SCAN+rVV10 single point with Bader charges (20 atoms, 60 k-points): 33 s on 16 vCPUs (Intel Xeon)."]}}